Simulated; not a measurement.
{"material": "amorphous B₄₉Si₄₀P₁₁ oxide", "nominal_atomic_percent": {"B": 17.44, "O": 64.41, "P": 3.91, "Si": 14.23}, "how_its_cells_were_made": "The learned potential PET-MAD-S 1.6 cooled 6 melts of about 103 atoms (starting temperature 3900 to 4500 K) at 110 to 120 K/ps, with its pressure corrected to DFT's, to 45% of their starting temperature, and then to 300 K in a few ps. VASP, in r²SCAN+rVV10 without spin, then relaxed each glass's atoms and volume at 0 K. Springs kept the hot anions from pairing. So fast a quench leaves more disorder than a real glass has, and the composition may really crystallise or unmix.", "caution": "Some of these results are doubtful; see the notes after them.", "cell": "Number 4 of 6. One cell's values scatter about the glass's.", "atoms_in_the_cell": {"B": 18, "O": 65, "P": 4, "Si": 14}, "structure": {"method": "A learned potential's quench, last relaxed in r²SCAN+rVV10 by our DFT code.", "cubic_cell_side_angstrom": 11.086, "positions_angstrom": {"B": [[10.25, 0.54, 0.18], [7.24, 10.28, 2.14], [10.81, 9.95, 2.15], [8.25, 0.28, 3.95], [3.59, 4.08, 6.02], [4.09, 9.25, 4.39], [8.76, 1.99, 10.01], [2.26, 8.27, 0.36], [6.94, 9.76, 9.01], [5.07, 5.13, 4.29], [5.2, 5.9, 10.9], [10.33, 7.34, 2.19], [1.52, 6.4, 2.11], [6.95, 1.52, 2.4], [6.51, 3.97, 2.55], [4.26, 2.85, 8.02], [3.19, 1.76, 1.57], [9.76, 10.44, 5.69]], "O": [[9.7, 2.16, 9.02], [7.68, 4.92, 8.54], [10.86, 2.76, 6.22], [8.01, 10.2, 3.26], [8.67, 7.12, 7.43], [4.44, 10.15, 7.39], [4.55, 6.49, 9.76], [0.9, 0.86, 8.12], [3.96, 4.94, 5.04], [2.29, 5.55, 8.7], [9.18, 3.53, 4.49], [4.48, 3.73, 6.99], [4.73, 9.63, 3.42], [9.51, 4.76, 6.63], [7.03, 5.57, 6.1], [4.97, 9.4, 0.22], [9.19, 0.32, 4.93], [5.56, 4.11, 3.55], [6.02, 4.8, 10.54], [2.18, 4.38, 11.04], [7.08, 8.83, 10.04], [0.93, 3.26, 9.08], [1.95, 1.43, 2.03], [4.79, 1.61, 7.93], [3.64, 11.0, 9.72], [8.31, 2.5, 6.63], [9.79, 4.28, 2.04], [3.53, 3.19, 9.12], [2.02, 7.47, 1.41], [5.65, 6.41, 4.29], [10.6, 1.95, 2.83], [0.24, 6.46, 2.56], [1.46, 1.54, 4.59], [2.3, 7.81, 10.16], [10.97, 10.79, 6.24], [0.59, 3.95, 4.06], [0.29, 1.08, 10.67], [2.27, 5.28, 2.36], [6.61, 2.74, 1.94], [8.61, 5.02, 10.96], [9.0, 1.04, 10.99], [7.64, 2.75, 10.07], [10.33, 10.59, 1.04], [6.1, 7.1, 0.42], [3.37, 8.86, 5.4], [7.28, 5.02, 2.18], [7.53, 9.53, 7.83], [2.46, 9.62, 0.61], [7.61, 1.43, 3.6], [7.12, 9.09, 1.44], [6.72, 0.36, 1.68], [1.83, 9.81, 7.32], [2.32, 3.56, 6.1], [3.97, 0.75, 1.05], [3.37, 7.72, 7.77], [0.46, 10.62, 3.11], [9.2, 6.85, 1.63], [3.64, 3.04, 1.63], [6.82, 8.03, 5.8], [9.23, 9.22, 5.91], [4.37, 5.54, 0.91], [10.53, 8.66, 2.37], [10.68, 9.8, 8.6], [8.26, 6.72, 4.19], [6.2, 10.88, 9.2]], "P": [[9.37, 3.29, 6.04], [7.03, 6.69, 4.98], [6.27, 8.57, 0.27], [0.47, 10.5, 7.67]], "Si": [[0.18, 1.85, 9.23], [3.26, 9.13, 7.02], [3.73, 10.51, 0.17], [0.86, 1.1, 3.14], [4.75, 0.15, 8.56], [8.7, 5.32, 1.45], [1.09, 2.98, 5.26], [2.24, 4.11, 9.46], [10.31, 3.48, 3.3], [3.14, 6.87, 9.14], [7.46, 4.37, 10.03], [8.24, 5.57, 7.23], [8.11, 8.48, 6.77], [3.17, 4.55, 1.22]]}}, "density": {"method": "The volume that VASP's r²SCAN+rVV10 gave after the learned potential's quench.", "known_error": "It was 4% from the measured density (root mean square) in 45 oxide glasses and dense films.", "g_per_cm3": 2.13}, "thermal_conductivity": {"method": "Calculated by the harmonic theory of Allen and Feldman, in r²SCAN+rVV10 without spin, by our plane-wave PAW DFT code. That relaxed the cell's atoms again at its volume, to 0.003 eV/Å, and found its force constants by perturbation theory, at 500 eV and Γ. They were interpolated to 4×4×4 wavevectors, with the long-ranged forces of the Born charges. A mode's diffusivity sums its couplings to the others by the heat flux, and we gave that sum's delta function a Gaussian's standard deviation of 1.7 meV, which is four spacings of the lower half of the modes. The modes have Bose–Einstein statistics, and the structure is frozen at every temperature. Anharmonicity, the long free paths of sound waves, any electrons' heat and a film's interfaces are left out.", "known_error": "It usually reads low, and it failed its check on films. For about 55 bulk oxide glasses at room temperature, it gave a median 0.8 of the measured value, and 0.65 to 1.1 for eight in ten. About a quarter of those were measured as diffusivities, which we multiplied by our own heat capacities. For 19 oxide and nitride films the median was 0.8 too, but that range was 0.5 to 1.6, and it predicted the changes between one laboratory's films no better than assuming none. In–Zn and In–Ga–Zn oxides read 0.45 to 0.75, and no oxide of Hf or Zr could be checked. Other temperatures are nearly unchecked, and the cold values can be much lower still, as Si₃N₄'s was at 100 K.", "at_300_k_w_per_m_k": 0.663, "along_x_y_and_z_at_300_k_w_per_m_k": [0.559, 0.874, 0.557], "by_temperature_w_per_m_k": {"100 K": 0.345, "150 K": 0.457, "200 K": 0.542, "250 K": 0.609, "300 K": 0.663, "400 K": 0.747, "500 K": 0.806, "600 K": 0.848}}, "dielectric_response": {"method": "Perturbation theory in r²SCAN+rVV10 by our DFT code, on a shifted 2×2×2 mesh, with the ions' part from the harmonic modes at Γ. One soft mode can dominate that part in a cell.", "known_error": "These weren't themselves checked against measurements. In 356 oxide cells both constants were a median 2% above those of a method in VASP, whose static constant erred by about 25% against measured oxides. That one was 1.6 to 1.8 times too high for five of nine films with much La or Zr, and only 0.4 to 0.6 of the four highest measured constants, those of Nb₂O₅, SrTa₂O₆, LaLuO₃ and a bismuth borate.", "electronic_dielectric_constant": 2.19, "static_dielectric_constant": 3.84, "mean_born_charges_e": {"B": 2.29, "O": -1.54, "P": 3.4, "Si": 3.25}}, "notes_on_the_results": {"caution": ["In this cell, as last relaxed in r²SCAN+rVV10 by our DFT code, boron has only two neighbours within 2 Å at 1 of 18 sites. The learned potential's fast quench often leaves such atoms, which a real glass needn't have. In r²SCAN+rVV10, cells with them typically have a harmonic mode at 1,800 to 2,100 cm⁻¹, which cells without them lack."]}, "run_times": ["r²SCAN+rVV10 relaxation, perturbation theory with a field and Allen–Feldman sums in our DFT code (101 atoms): 380 s on 16 vCPUs (AMD EPYC)."]}